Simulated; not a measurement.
{"formula": "NaLi4ReO6", "space_group": "C2/m", "property": "effective masses", "method": {"name": "r²SCAN without spin–orbit coupling or phonons, as the bare bands' conductivity masses, averaged over each edge's carriers at 300 K", "program": "The DFT code and BoltzTraP2 26.3.1", "known_error": "We have no test on bands as narrow as its holes', whose masses depend strongly on the functional, and whose real carriers often hop as small polarons, while in our tests the electrons' masses of 12 semiconductors were 8% off HSE06's."}, "notes": ["A carrier's mass is the harmonic mean over directions.", "The distance to the next band is the least at one k-point, among the states within 0.1 eV of the edge.", "Spin–orbit coupling on its heavy atoms can change the masses markedly.", "Coordinates of k are in the reciprocal axes of the conventional cell.", "The remaining notes are on the crystal's structure and ground state.", "The gap in r²SCAN is typically 20 to 30% too narrow, by our tests."], "values": {"electron_mass_mₑ": 2.5, "electron_masses_by_direction_mₑ": {"at 8° from the normal to the bc plane": 1.9, "along b": 2.1, "at 8° from c": 5.0}, "electron_density_of_states_mass_mₑ": 3.6, "effective_density_of_conduction_states_at_300_K_per_cm3": 1.7e+20, "conduction_bottom_at": "zone-boundary point k = (0, 1, 0)", "distance_to_the_next_conduction_band_eV": 0.18, "hole_mass_mₑ": 3.7, "hole_masses_by_direction_mₑ": {"along b": 2.1, "at 19° from c": 4.0, "at 19° from the normal to the bc plane": 12}, "hole_density_of_states_mass_mₑ": 12, "effective_density_of_valence_states_at_300_K_per_cm3": 1e+21, "valence_top_at": "zone-boundary point k = (0, 1, 0)", "distance_to_the_next_valence_band_eV": 0.09}, "structure": {"cell": {"a": 5.213, "b": 8.729, "c": 5.132, "beta": 107.13}, "sites": [["Na", "2a", 0, 0, 0], ["Li", "4g", 0, 0.3335, 0], ["Li", "4h", 0, 0.1691, 0.5], ["Re", "2d", 0, 0.5, 0.5], ["O", "4i", 0.2708, 0, 0.7201], ["O", "8j", 0.208, 0.3453, 0.7211]], "relaxed_in": "r²SCAN", "starting_structure": "a calculated one, made by putting other elements into a structure from the Materials Project or the Crystallography Open Database and relaxing it with the learned potential PET-OMat"}, "ground_state": {"method": "r²SCAN", "program": "dft", "energy_above_hull_meV_per_atom": 25, "magnetic_order": "none"}, "run_times": {"this_property": ["r²SCAN single point with band energies, 2 runs (12 atoms, 84 k-points): 13 s (bands at 1 k-point) and 22 s (bands at 150 k-points) on 4 vCPUs (Intel Xeon).", "r²SCAN single point with band energies, 4 runs (12 atoms, 84 k-points): from 8 s (bands at 257 k-points) to 14 s (bands at 287 k-points) on 16 vCPUs (Intel Xeon), summing to 47 s.", "BoltzTraP2, band interpolation and Boltzmann transport (12 atoms, 8 bands, 662 irreducible k-points): 16 s on 4 vCPUs (AMD EPYC).", "Together these used 16 vCPU-minutes."]}}